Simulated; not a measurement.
{"formula": "GaCmTeO6", "space_group": "P-31c", "property": "refractive index and optical absorption", "method": {"name": "r²SCAN by independent particles, moved to HSE06's gap, without excitons, local fields, phonons or spin–orbit coupling", "program": "dft", "known_error": "We have no test on magnets, and in our tests on 54 other crystals with direct gaps over 1.2 eV, it missed the refractive index measured below the gap by 3% on average."}, "notes": ["In a magnet one shift for all transitions is crude, and those within an ion's own shell, which colour many such crystals, are missing. If p, d or f levels of Cm and Te form a band edge, spin–orbit coupling mixes them, which can brighten a weak or forbidden transition, though not one that parity forbids, and can shrink the spread between polarisations. r²SCAN misplaces the f levels of Cm, so the transitions from or to them are unreliable.", "Spin–orbit coupling, which is left out, narrows the band gap by an estimated 0.45 eV, and may move the onsets by as much.", "The onsets share the error of HSE06's gap. We have no test on such magnets, and in our tests on four magnetic dioxides of actinides HSE06 missed the measured gap by 0.3 eV on average.", "The remaining notes are on the crystal's structure and ground state.", "Nearly all the compounds of Cm from which the hull is built are copies of like elements' compounds, so a missing competing phase is likelier than usual.", "The gap in r²SCAN is typically 20 to 30% too narrow, by our tests.", "With spin–orbit coupling a gap in r²SCAN is usually too narrow, so it needn't be nearer the real one than the gap without.", "r²SCAN can choose the wrong magnetic order, or give one to a crystal that really has none."], "values": {"refractive_index_at_long_wavelengths": 1.9, "electronic_permittivity": 3.62, "refractive_index_at_589_nm": 1.93, "refractive_index_at_589_nm_by_polarisation": {"across c": 1.93, "along c": 1.92}, "birefringence_at_long_wavelengths": 0.015, "birefringence_at_589_nm": 0.015, "abbe_number": 46, "onset_of_direct_absorption_at_1_per_μm_eV": 4.73, "onset_above_band_gap_eV": 0.15, "onset_of_direct_absorption_at_10_per_μm_eV": 5.53, "direct_absorption_at_589_nm_per_μm": 0, "efficiency_of_an_ideal_solar_cell_0.5_μm_thick_by_direct_absorption_percent": 0.0}, "structure": {"cell": {"a": 5.138, "c": 10.143}, "sites": [["Ga", "2c", "1/3", "2/3", 0.25], ["Cm", "2b", 0, 0, 0], ["Te", "2d", "2/3", "1/3", 0.25], ["O", "12i", 0.0082, 0.3731, 0.6433]], "relaxed_in": "r²SCAN", "starting_structure": "a guess, made by putting other elements into another crystal's structure, with its cell estimated from like compounds, by learned potentials and a fit to DFT's volumes"}, "ground_state": {"method": "r²SCAN", "program": "dft", "energy_above_hull_meV_per_atom": 0, "magnetic_order": "antiferromagnetic"}, "notes_on_the_results": {"notes": ["Every transition is moved up by 1.43 eV, which makes the least direct gap 4.62 eV, as in HSE06. The band gap in HSE06 is 4.57 eV, and without phonons nothing is absorbed between the two.", "The transition across r²SCAN's least direct gap, at Γ, is weak: its Kane energy 2|p|²/m is 0.90 eV, as a mean over polarisations (1.4 across c and 0.00 along c). That is summed over the 2 transitions within about 0.03 eV of the lowest. The first transition at that point whose mean Kane energy is 1 eV or more lies 0.94 eV higher.", "Some polarisation reaches 1 per μm at 4.67 eV, and at 4.89 eV all of them do, a spread of 0.21 eV. By axis, it is first reached at 4.67 eV across c and 4.89 eV along c.", "Up to 12 eV, the mean ε₂, smoothed by 0.1 eV, has peaks of 1.3 at 5.7 eV, 3.3 at 8.1 eV and 6.3 at 10.9 eV."]}, "run_times": {"this_property": ["HSE06 single point (18 atoms, 32 k-points, spin-polarised): 51 s on 16 vCPUs (Intel Xeon).", "r²SCAN single point with independent-particle optics, 2 runs (18 atoms, 256 k-points, spin-polarised): 59 s (1 k-point for the optics, 52 empty bands) and 5.7 min (76 empty bands, k·p interpolation between the k-points) on 16 vCPUs.", "Together these used 2.0 vCPU-hours."]}}